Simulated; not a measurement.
{"formula": "SbO2", "space_group": "C2/c", "property": "Seebeck coefficient against doping and temperature", "of": {"carriers": "electrons"}, "method": {"name": "Boltzmann equation at a constant relaxation time, on r²SCAN's bands with spin–orbit coupling", "program": "The DFT code and BoltzTraP2 26.3.1"}, "notes": ["BoltzTraP2 interpolated the bands from 280 k-points that symmetry leaves distinct, and misses further points near the edges by about 1 meV.", "Each mass is that of one parabolic band with as many electrons and the same conductivity or Seebeck coefficient.", "The values without an axis are for grains of all orientations side by side. In so low a symmetry the axes are the conductivity's principal ones, which are found anew at each doping and temperature.", "While one sign of carrier conducts, the coefficient depends on how the relaxation time changes with energy, and not on its length. The second set of values has scattering in proportion to the density of states, which in doped crystals missed measurements by more, nearly always falling short, and sometimes had the wrong sign.", "The highest power factor is sought among the dopings of 10¹⁷ to 10²¹ per cm³ that give the coefficient the carriers' own sign, and leave the Fermi level within 0.5 eV of the gap.", "Doping only moves the Fermi level in the static crystal's bands, which is crude at 10²¹ per cm³. Phonon drag and polarons are left out, and whether the crystal can be so doped or so heated isn't calculated.", "The remaining notes are on the crystal's structure and ground state.", "The gap in r²SCAN is typically 20 to 30% too narrow, by our tests."], "caution": "Some of these results are doubtful; see the notes after them.", "values": {"net_doping_per_cm3": [1e+18, 1e+19, 1e+20, 1e+21], "seebeck_coefficient_microvolt_per_K": {"300 K": [-539, -341, -152, -33], "600 K": [-616, -418, -224, -64], "900 K": [-661, -463, -267, -91]}, "seebeck_coefficient_with_scattering_by_density_of_states_microvolt_per_K": {"300 K": [-506, -310, -126, -28], "600 K": [-582, -385, -192, -52], "900 K": [-629, -431, -236, -74]}, "seebeck_coefficient_by_axis_microvolt_per_K": {"best conducting": {"300 K": [-538, -340, -151, -34], "600 K": [-615, -417, -223, -66], "900 K": [-661, -463, -267, -93]}, "second": {"300 K": [-538, -341, -152, -34], "600 K": [-616, -418, -224, -64], "900 K": [-661, -463, -267, -90]}, "third": {"300 K": [-548, -351, -162, -23], "600 K": [-621, -423, -226, -50], "900 K": [-658, -460, -262, -76]}}, "conductivity_over_relaxation_time_1e18_per_ohm_m_s": {"300 K": [0.035, 0.35, 3.4, 28], "600 K": [0.033, 0.33, 3.2, 27], "900 K": [0.031, 0.31, 3.0, 27]}, "conductivity_over_relaxation_time_by_axis_1e18_per_ohm_m_s": {"best conducting": {"300 K": [0.058, 0.58, 5.6, 46], "600 K": [0.054, 0.54, 5.3, 45], "900 K": [0.051, 0.51, 5.0, 44]}, "second": {"300 K": [0.039, 0.39, 3.8, 32], "600 K": [0.037, 0.37, 3.6, 31], "900 K": [0.035, 0.35, 3.4, 30]}, "third": {"300 K": [0.007, 0.07, 0.72, 5.6], "600 K": [0.0071, 0.071, 0.71, 5.4], "900 K": [0.0067, 0.067, 0.66, 5.2]}}, "fermi_level_above_the_conduction_band_bottom_eV": {"300 K": [-0.1, -0.04, 0.04, 0.25], "600 K": [-0.25, -0.13, 0.0, 0.25], "900 K": [-0.42, -0.24, -0.05, 0.24]}, "conductivity_mass_in_electron_masses": {"300 K": [0.81, 0.82, 0.83, 1.0], "600 K": [0.87, 0.87, 0.88, 1.0], "900 K": [0.92, 0.92, 0.93, 1.1]}, "seebeck_mass_in_electron_masses": {"300 K": [1.4, 1.4, 1.3, 1.1], "600 K": [1.3, 1.3, 1.3, 1.1], "900 K": [1.2, 1.2, 1.2, 1.1]}, "highest_power_factor_over_relaxation_time_1e10_W_per_m_K2_s": {"300 K": 7.9, "600 K": 18, "900 K": 28}, "doping_at_that_power_factor_per_cm3": {"300 K": 1e+20, "600 K": 2e+20, "900 K": 4e+20}, "seebeck_coefficient_at_that_power_factor_microvolt_per_K": {"300 K": -155, "600 K": -157, "900 K": -161}, "gap_of_these_bands_eV": 2.81}, "structure": {"cell": {"a": 12.127, "b": 4.864, "c": 5.406, "beta": 104.21}, "sites": [["Sb", "4c", 0.25, 0.25, 0], ["Sb", "4e", 0, 0.2124, 0.25], ["O", "8f", 0.0938, 0.0876, 0.9657], ["O", "8f", 0.1924, 0.4483, 0.6761]], "relaxed_in": "r²SCAN", "starting_structure": "a measured one from the Crystallography Open Database"}, "ground_state": {"method": "r²SCAN", "program": "dft", "energy_above_hull_meV_per_atom": 0, "magnetic_order": "none"}, "notes_on_the_results": {"notes": ["The bands have a gap of 2.81 eV, against a gap of 2.82 eV without spin–orbit coupling.", "Within 0.3 eV of their bottom, the conduction bands have minima at the zone-boundary point k = (1, 0, 0) (one valley). Here k is in the reciprocal axes of the conventional cell. Valleys with a barrier of under 15 meV between them count as one."], "on_the_method": {"known_error": "In our only tests with gaps over 1 eV in r²SCAN, on three oxides and TiCoSb, whose gaps reach 2.2 eV, it fell short of all 14 measured coefficients, typically by a third."}}, "run_times": {"this_property": ["r²SCAN+SOC single point with band energies, 3 runs (12 atoms, 60 k-points): from 12 s (bands at 72 k-points) to 22 s (bands at 159 k-points) on 16 vCPUs (AMD EPYC), summing to 53 s.", "BoltzTraP2, band interpolation and Boltzmann transport (12 atoms, 7 bands, 280 irreducible k-points): 8 s on 4 vCPUs (AMD EPYC).", "BoltzTraP2, band interpolation and search for valleys (12 atoms, 7 bands, 280 irreducible k-points): 4 s on 4 vCPUs (AMD EPYC).", "Together these used 15 vCPU-minutes."]}}